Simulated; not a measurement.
{"material": "amorphous C₄₂B₃₃H₂₅ at 2.004 g/cm³", "nominal_atomic_percent": {"B": 33.0, "C": 42.0, "H": 25.0}, "how_its_cells_were_made": "Learned potentials (NEPs) cooled 6 melts of about 121 atoms (starting temperature 3400 to 4000 K) at 7.5 to 560 K/ps, at the stated density. Of several coolings of each, the amorphous one of lowest energy was annealed by the learned potential PET-MAD. The amorphous ones were 6 from NEP89. VASP, in r²SCAN+rVV10 without spin, then relaxed each glass's atoms at 0 K. Springs hindered gas molecules from forming while it was hot. The density is an input. So fast a quench leaves far more dangling bonds than a real film has, and the composition may really crystallise or unmix.", "cell": "Number 5 of 6. One cell's values scatter about the glass's.", "atoms_in_the_cell": {"B": 40, "C": 51, "H": 30}, "structure": {"method": "A learned potential's quench, last relaxed in r²SCAN+rVV10 by our DFT code.", "cubic_cell_side_angstrom": 9.622, "positions_angstrom": {"B": [[5.98, 7.72, 0.04], [0.85, 7.72, 1.1], [1.7, 7.3, 8.43], [6.41, 0.71, 9.35], [2.11, 7.89, 6.06], [3.38, 2.38, 5.23], [3.27, 0.07, 6.41], [6.23, 8.42, 5.35], [2.8, 8.36, 3.29], [5.25, 5.98, 4.97], [3.29, 6.55, 6.5], [1.88, 4.45, 4.73], [5.95, 4.41, 2.83], [8.56, 7.71, 4.46], [8.77, 0.61, 1.73], [8.67, 8.17, 8.83], [0.42, 5.74, 9.47], [7.88, 8.56, 1.78], [5.13, 9.38, 8.44], [9.36, 8.82, 5.62], [0.47, 2.92, 4.89], [6.28, 0.54, 7.58], [0.47, 2.63, 0.85], [3.5, 5.65, 3.18], [2.83, 9.08, 1.51], [9.44, 3.52, 8.52], [3.24, 0.9, 1.08], [8.3, 8.13, 7.19], [8.63, 4.45, 2.04], [3.46, 4.17, 5.28], [7.72, 9.44, 0.3], [6.26, 2.18, 8.12], [9.02, 0.63, 8.96], [4.14, 7.8, 7.84], [5.23, 6.18, 1.98], [8.45, 6.84, 0.96], [0.6, 6.36, 6.05], [4.78, 1.35, 7.42], [6.57, 7.63, 6.98], [4.37, 0.89, 9.47]], "C": [[4.19, 5.37, 5.98], [3.72, 8.14, 6.14], [8.03, 4.97, 4.55], [0.16, 3.39, 2.22], [1.74, 4.79, 9.57], [9.57, 7.36, 3.39], [7.16, 8.36, 4.14], [4.34, 8.41, 3.67], [8.65, 1.37, 3.15], [8.48, 0.09, 6.47], [1.12, 6.56, 3.64], [3.08, 4.24, 3.63], [1.79, 0.26, 6.68], [3.5, 7.67, 0.72], [2.32, 7.59, 1.69], [3.95, 3.12, 4.03], [6.73, 8.49, 2.84], [1.06, 5.69, 4.74], [0.22, 2.37, 3.41], [2.39, 6.74, 2.95], [4.14, 1.28, 5.99], [5.57, 7.78, 8.15], [8.85, 7.08, 6.02], [3.13, 7.6, 8.98], [5.66, 2.02, 0.06], [9.58, 1.21, 0.61], [5.33, 8.34, 2.58], [9.3, 7.79, 2.09], [1.27, 9.0, 5.46], [4.94, 7.7, 1.25], [8.89, 1.17, 7.49], [5.04, 5.78, 3.43], [8.76, 4.88, 8.9], [5.29, 2.98, 3.38], [7.48, 7.83, 0.3], [2.09, 3.21, 5.68], [1.19, 3.39, 9.3], [9.08, 3.33, 6.05], [7.84, 6.32, 5.26], [7.08, 9.29, 6.59], [4.71, 8.39, 5.0], [0.47, 7.53, 9.26], [1.81, 9.37, 4.04], [5.52, 4.85, 1.26], [6.48, 6.7, 5.68], [7.52, 4.89, 3.1], [8.75, 5.35, 0.77], [1.79, 6.7, 6.97], [7.73, 3.77, 5.47], [9.08, 2.51, 7.34], [4.66, 2.35, 8.63]], "H": [[8.48, 0.72, 4.01], [1.14, 1.82, 3.2], [2.89, 1.91, 1.63], [4.56, 4.38, 1.02], [2.27, 4.87, 0.9], [2.07, 0.24, 0.71], [4.99, 0.97, 5.38], [1.88, 2.69, 8.83], [2.03, 3.87, 3.35], [7.39, 5.94, 2.8], [1.39, 9.47, 7.62], [4.1, 3.27, 8.71], [1.42, 1.27, 6.63], [6.83, 3.17, 7.87], [0.97, 4.14, 2.25], [5.79, 2.73, 0.86], [9.11, 4.92, 4.42], [0.95, 9.58, 3.4], [5.92, 2.4, 4.06], [5.12, 2.29, 2.55], [1.81, 3.3, 6.72], [9.52, 4.28, 6.4], [6.18, 4.82, 0.39], [2.37, 0.68, 4.07], [7.29, 2.95, 4.92], [4.74, 5.03, 6.87], [7.73, 1.96, 3.07], [7.03, 4.05, 6.26], [2.49, 5.03, 8.81], [7.97, 5.33, 8.29]]}}, "density": {"method": "It's an input.", "g_per_cm3": 2.0}, "pressure": {"method": "The static pressure at that density, in r²SCAN+rVV10 by our DFT code.", "known_error": "It was within 1.5 GPa of VASP's in 19 films. It depends on the quench, and isn't a prediction of a deposited film's stress.", "gpa": 3.1}, "thermal_conductivity": {"method": "Calculated by the harmonic theory of Allen and Feldman, in r²SCAN+rVV10 without spin, by our plane-wave PAW DFT code. That relaxed the cell's atoms again at its volume, to 0.003 eV/Å, and found its force constants by perturbation theory, at 500 eV and the k-point (¼, ¼, ¼). They were interpolated to 4×4×4 wavevectors. The long-ranged forces of the Born charges are left out in this cell, where the filled and empty levels at that k-point, which may be a defect's, lie within 0.5 eV, and the levels there are smeared by 0.05 eV. A mode's diffusivity sums its couplings to the others by the heat flux, and we gave that sum's delta function a Gaussian's standard deviation of 2.3 meV, which is four spacings of the lower half of the modes. The modes have Bose–Einstein statistics, and the structure is frozen at every temperature. Anharmonicity, the long free paths of sound waves, any electrons' heat and a film's interfaces are left out.", "known_error": "It failed its check, and can read far too low. For 17 films of silicon nitride, silicon and carbon at room temperature, it gave a median 0.7 of the measured value, and 0.4 to 1.0 for eight in ten. It told them apart no better than one constant does. Hydrogenated silicon came out at a third of the measured value, and a bulk diamond-like carbon at under a tenth. Three carbon films read 0.8 to 1.5 at room temperature, and 0.4 to 0.9 at 100 K.", "cautions": ["Some of these results are doubtful; see the notes after them."], "at_300_k_w_per_m_k": 1.21, "along_x_y_and_z_at_300_k_w_per_m_k": [1.46, 0.829, 1.34], "by_temperature_w_per_m_k": {"100 K": 0.356, "150 K": 0.605, "200 K": 0.838, "250 K": 1.04, "300 K": 1.21, "400 K": 1.45, "500 K": 1.61, "600 K": 1.72}, "notes_on_the_results": {"cautions": ["In this cell, halving or doubling the Gaussian changes the value at 100 K by 21%."]}}, "run_times": ["r²SCAN+rVV10 relaxation, perturbation theory and Allen–Feldman sums in our DFT code (121 atoms): 493 s on 16 vCPUs (AMD EPYC)."]}